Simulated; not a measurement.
{"formula": "Y3GaS2", "space_group": "Immm", "property": "electric field gradients and quadrupole couplings", "method": {"name": "r²SCAN", "program": "dft", "known_error": "In our tests on 74 crystals, 83 quadrupole couplings of various elements lay typically 10% from the measured ones, and within 25% four times in five, though small ones can be far off."}, "notes": ["The gradients are for atoms at rest. Vzz is the tensor's principal value of largest size. A coupling is the size of eQVzz/h, for the isotope's tabulated quadrupole moment Q (Stone, IAEA, INDC(NDS)-0833, 2021). A site's number counts its element's sites in the structure's order."], "caution": "Some of these results are doubtful; see the notes after them.", "values": {"sites": {"Y1": {"Vzz_1e21_V_per_m2": -7.47, "asymmetry": 0.25}, "Y2": {"Vzz_1e21_V_per_m2": 4.94, "asymmetry": 0.07}, "Ga": {"Vzz_1e21_V_per_m2": 7.64, "asymmetry": 0.44, "Vzz_axis": "along a", "isotope": "69Ga", "quadrupole_coupling_size_MHz": 31.6, "highest_NQR_line_MHz": 16.3}, "S": {"Vzz_1e21_V_per_m2": -0.2, "asymmetry": 0.34, "isotope": "33S", "quadrupole_coupling_size_MHz": 0.34, "highest_NQR_line_MHz": 0.173}}}, "structure": {"cell": {"a": 3.897, "b": 5.682, "c": 12.305}, "sites": [["Y", "2a", 0, 0, 0], ["Y", "4i", 0, 0, 0.3286], ["Ga", "2d", 0.5, 0, 0.5], ["S", "4j", 0.5, 0, 0.1672]], "relaxed_in": "r²SCAN", "starting_structure": "a calculated one from the Alexandria database"}, "ground_state": {"method": "r²SCAN", "program": "dft", "energy_above_hull_meV_per_atom": 14, "magnetic_order": "none"}, "notes_on_the_results": {"notes": ["By Löwdin's projections, Ga's p orbital along the axis of Vzz holds 0.78 electrons, and the two across it 0.95 each on average. These counts move charge from anions to cations, so they compare only between sites with like neighbours, and to about 0.03 electron. In our tests an imbalance of under 0.2 electron followed the gradient poorly.", "At Y1, Y2 and S, a coarser mesh of k-points may change the gradient by up to a quarter, or by 0.04 × 10²¹ V/m² where it is small."]}, "run_times": {"this_property": ["r²SCAN single point with electric field gradients, 2 runs (6 atoms): 8 s (1,536 k-points) and 11 s (3,000 k-points) on 16 vCPUs (AMD EPYC).", "r²SCAN single point (6 atoms, 648 k-points): 14 s on 4 vCPUs (AMD EPYC).", "Together these used 6.0 vCPU-minutes."]}}